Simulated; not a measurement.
{"property": "XPS core-level shifts at a defect", "host": "β-Si₃N₄", "formula": "Si3N4", "space_group": "P6_3/m", "defect": "Mg on a site of Si next to an interstitial H", "symbol": "Mg_Si–H_i(-1)", "charge": -1, "series": ["Core-level shifts of Mg in β-Si₃N₄", "Core-level shifts of the host's atoms around a guest on a site of Si next to an interstitial H in β-Si₃N₄"], "method": "Every value is calculated by DFT, and not measured, in the plane-wave PAW program VASP 6.6.1. The cell has 168 sites, on a lattice from r²SCAN in our DFT code, with one mean-value k-point, a cutoff of 410 eV and the PAW files H, Mg_GW, N and Si_GW. The start is the lowest state of this charge in an earlier search of many sites, shapes and spins, in r²SCAN and HSE06. Its relaxation is in the meta-GGA r²SCAN, as a closed shell. That state's bonds, charges and core levels are used to choose at most three atoms, within 5.5 Å of the defect. On that structure, r²SCAN, the screened hybrid HSE06 and the GGA PBEsol give each one's binding energy as the difference of two total energies (ΔSCF), without and with a whole core hole. Its electron leaves the cell, the valence electrons relax, and the atoms and the other core electrons are held. The hole has no spin, and there is no spin–orbit coupling. Such an energy holds a constant of the PAW file, so only its shift is given, from a reference in the same supercell. Our own code aligns each cell with the perfect one by its far atoms' core levels, and takes out the potential of a charged defect's images, as Kumagai and Oba's point charges (Phys. Rev. B 89, 195205) in the crystal's calculated static permittivity. Bader charges are from critic2, with the smooth valence density summed in the whole density's basins, so they can differ from all-electron ones. The warm-ups start from neutral atoms' density, which in a charged cell draws a harmless warning from VASP's mixer (BRMIX).", "definitions": "A positive shift is to a higher binding energy. It's that between two peaks of one sample, with one Fermi level, in the limit of few defects. A defect that moves the Fermi level also moves all the peaks together, which isn't counted. A charged defect's own potential is counted, with no screening by free carriers or by a nearby defect of the other sign. The initial-state part is from the Kohn–Sham core level in the ground state, and the screening part is the rest, which is negative where the electrons screen the hole better than at the reference. The final state is the one that an SCF with a closed shell reached, and there are no satellites, widths or intensities. Few atoms lie beside a dilute defect, so a shift doesn't show that its peak could be seen. A small v is a vacancy.", "lab_check": "This method missed its lab check, whose mark was a mean miss of 25%. On 36 shifts of a host's atom with one or two known bonds changed, r²SCAN's mean miss was 0.63 eV, or 56% of the measured shifts' mean size (59% in HSE06 and 52% in PBEsol). Of the 34 that were measured at 0.3 eV or more, it gave 33 the right sign and 1 almost no shift, but it gave the smaller shift of Si–H in silicon the wrong sign. All are lines of O, C, Si, Ge or As, so no metal's line was checked, and none was measured at a lone defect in a bulk crystal. They are of the same bond at a surface, at an interface or in a film, where its strain, screening and charge differ. Our shift was too large in 13 of the 14 where our defect was charged (mostly O–H), and too small in 15 of the 22 where it was neutral. On 6 shifts between two forms of a guest, mostly in heavily doped or implanted samples, r²SCAN's mean miss was 2.55 eV (89%), with every sign right. Most of that miss is from two shifts in SiO₂ between forms of opposite charge, which it made about 2.5 times too large.", "known_error": "In our tests in r²SCAN, a cell about twice as large moved 35 shifts at 16 charged defects by a mean 0.02 eV (1.5% of their mean size) and at most 0.08, and 12 shifts at 6 neutral ones by a mean 0.04 eV (6%) and at most 0.15, at a deep defect in silicon. A cutoff of 600 eV with harder PAW files for the light elements moved 20 shifts by a mean 0.01 eV (0.7%). Like atoms' core levels in the perfect cells differ by up to 0.04 eV, and mostly by under 0.01, so a shift of under 0.1 eV means little. Searching 61 defects again, with three times the random moves, found a lower state at 7 of their 183 stable charges (4%).", "notes": ["H has no core level.", "In our test on one pair of gas molecules, the frozen core of this PAW file for Mg made the Mg 2p shift 13% larger than all-electron ΔSCF's in PySCF."], "lines": [{"line": "Mg 2p", "atom": "Mg1", "which": "the defect's own Mg", "neighbours_in_r²SCAN": "4 N at 1.91 to 2.03 Å", "Bader_charge_in_r²SCAN_e": 1.61, "against": "the line of Mg_Si(-2) in the same crystal", "shift_eV": {"r²SCAN": 0.93, "HSE06": 0.94, "PBEsol": 0.89}, "agreement_between_methods": "The three methods agree on the sign. They span 0.05 eV, or 5% of their mean size.", "parts_in_r²SCAN_eV": {"initial_state": 0.92, "screening": 0.01}, "alignment_and_images_included_in_r²SCAN_eV": 0.45, "reference_sites_in_r²SCAN": [{"neighbours": "4 N at 1.94 to 1.95 Å", "Bader_charge_e": 1.61}]}, {"line": "N 1s", "atom": "N3", "which": "an N that is bonded to H, and is on or near a site of its own, 1.0 Å from the nearest part of the defect", "neighbours_in_r²SCAN": "1 H at 1.05 Å, 2 Si at 1.74 Å and 1 Mg at 2.03 Å", "Bader_charge_in_r²SCAN_e": -2.08, "against": "the line of N on the same kind of site in the perfect crystal", "shift_eV": {"r²SCAN": 0.13, "HSE06": 0.12, "PBEsol": 0.06}, "shift_from_the_mean_line_of_all_its_sites_eV": {"r²SCAN": -0.17, "HSE06": -0.18, "PBEsol": -0.23}, "agreement_between_methods": "The three methods don't settle the sign, as at least one is within 0.1 eV of zero. They span 0.07 eV, or 68% of their mean size.", "parts_in_r²SCAN_eV": {"initial_state": -0.12, "screening": 0.25}, "alignment_and_images_included_in_r²SCAN_eV": -0.43, "reference_sites_in_r²SCAN": [{"share": 0.75, "neighbours": "3 Si at 1.73 to 1.74 Å", "Bader_charge_e": -2.31, "shift_from_the_mean_eV": 0.1}, {"is_this_atom's": true, "share": 0.25, "neighbours": "3 Si at 1.73 Å", "Bader_charge_e": -2.31, "shift_from_the_mean_eV": -0.3}]}, {"line": "N 1s", "atom": "N5", "which": "of the N at and around the defect, the one with the largest initial-state shift, which is on or near a site of its own, 1.9 Å from the nearest part of the defect", "neighbours_in_r²SCAN": "2 Si at 1.65 Å and 1 Mg at 1.91 Å", "Bader_charge_in_r²SCAN_e": -2.29, "against": "the line of N on the same kind of site in the perfect crystal", "shift_eV": {"r²SCAN": -2.18, "HSE06": -2.21, "PBEsol": -2.09}, "shift_from_the_mean_line_of_all_its_sites_eV": {"r²SCAN": -2.08, "HSE06": -2.1, "PBEsol": -1.99}, "agreement_between_methods": "The three methods agree on the sign. They span 0.12 eV, or 6% of their mean size.", "parts_in_r²SCAN_eV": {"initial_state": -2.22, "screening": 0.04}, "alignment_and_images_included_in_r²SCAN_eV": -0.42, "reference_sites_in_r²SCAN": [{"is_this_atom's": true, "share": 0.75, "neighbours": "3 Si at 1.73 to 1.74 Å", "Bader_charge_e": -2.31, "shift_from_the_mean_eV": 0.1}, {"share": 0.25, "neighbours": "3 Si at 1.73 Å", "Bader_charge_e": -2.31, "shift_from_the_mean_eV": -0.3}]}], "structure_in_r²SCAN": {"shape": "One Mg lies on a 4-fold site of Si, with 4 N at 1.91 to 2.03 Å and 1 H at 2.19 Å. One H lies between the sites, with 1 N at 1.05 Å. Those two atoms are 2.19 Å apart.", "largest_force_eV_per_Å": 0.03, "triplet_above_the_closed_shell_at_this_structure_and_k_point_eV": 5.25, "nearest_and_most_shifted_atoms": {"columns": "atom, x, y and z (Å from the defect's middle), Bader charge (e), and initial-state shift (eV; Mg 2p, N 1s and Si 2p) from its own site in the perfect crystal, or for one of the defect's own atoms from its reference", "rows": ["Mg1 -0.709 0.581 0.596 +1.61 +0.92", "H2 0.709 -0.580 -0.596 +0.47 –", "N3 0.866 -0.696 0.432 -2.08 -0.12", "N4 0.723 -0.577 -2.336 -2.29 -0.01", "N5 -0.622 1.551 2.237 -2.29 -2.22", "N6 -2.172 -0.666 0.559 -2.29 -2.09", "N7 -0.620 1.523 -1.092 -2.29 -2.09", "Si8 2.402 0.110 0.559 +3.08 -0.25", "Si9 0.541 -2.397 0.566 +3.09 -0.27", "N10 -0.280 -2.828 -0.900 -2.31 -0.25", "Si11 0.514 -2.312 -2.356 +3.08 -0.18", "Si12 2.333 0.112 -2.366 +3.08 -0.19", "Si13 -0.689 0.503 -2.385 +3.08 -0.92", "N14 3.198 -0.325 -0.919 -2.31 -0.25", "Si15 -0.676 0.495 3.497 +3.09 -1.03", "Si16 -0.856 3.176 2.060 +3.09 -1.00", "Si17 -0.854 3.157 -0.934 +3.08 -0.96", "Si18 -2.884 -1.076 2.000 +3.09 -1.00", "Si19 -2.884 -1.074 -0.882 +3.09 -0.99"]}, "references": {"Mg_Si(-2)": "One Mg lies on a 4-fold site of Si, with 4 N at 1.94 to 1.95 Å."}, "primitive_cell_Å": ["0.0000 0.0000 -2.9061", "3.8027 -6.5865 0.0000", "-7.6055 0.0000 0.0000"], "supercell_matrix": [[0, 2, 1], [0, 1, -1], [-4, -1, 0]], "nearest_image_Å": 13.2}, "run_times": ["r²SCAN relaxation in VASP, with core levels and a triplet's single point, 2 runs (168 to 169 atoms): 594 to 904 s each on 16 vCPUs (AMD EPYC, Intel Xeon).", "r²SCAN relaxation of the perfect cell in VASP, with core levels and Bader charges (168 atoms): 447 s on 16 vCPUs (AMD EPYC).", "r²SCAN single point in VASP, and its Bader charges in critic2, 3 runs (168 to 169 atoms): 245 to 373 s each on 16 vCPUs (AMD EPYC, Intel Xeon).", "r²SCAN single points without a core hole and with each, in VASP, from a semilocal warm-up, 3 runs (168 to 169 atoms): 740 to 1,512 s each on 16 vCPUs (AMD EPYC, Intel Xeon).", "HSE06 single point without a core hole, in VASP, from a semilocal warm-up, 3 runs (168 to 169 atoms): 684 to 850 s each on 16 vCPUs (AMD EPYC, Intel Xeon).", "HSE06 single point with a core hole, in VASP, from a semilocal warm-up, 6 runs (168 to 169 atoms): 758 to 1,141 s each on 16 vCPUs (AMD EPYC, Intel Xeon).", "PBEsol single points without a core hole and with each, in VASP, from a semilocal warm-up, 3 runs (168 to 169 atoms): 170 to 335 s each on 16 vCPUs (AMD EPYC, Intel Xeon).", "PBEsol single point without a core hole, in VASP, from a semilocal warm-up (168 atoms): 168 s on 16 vCPUs (AMD EPYC)."]}